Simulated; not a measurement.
{"property": "adsorption energy", "adsorbate": "Mn(EtCp)2", "adsorbate_name": "bis(ethylcyclopentadienyl)manganese", "adsorbate_formula": "C14H18Mn", "surface": "α-cristobalite SiO₂(101) with 4.9 single silanols per nm²", "series": ["Adsorption of compounds of Mn on α-cristobalite SiO₂(101) with 4.9 single silanols per nm², changing the ligands", "Adsorption of the compounds M(EtCp)2 on α-cristobalite SiO₂(101) with 4.9 single silanols per nm², changing the central atom M", "Adsorption of Mn(EtCp)2 on the metals, nitrides and oxides that meet in selective deposition, changing the surface"], "definition": "The energy of the slab with one adsorbate, less those of the relaxed clean slab and the free adsorbate, so that a negative one means binding. It has no zero-point, thermal or spin–orbit term.", "method": "Plane-wave PAW DFT, with a dipole correction and Gaussian smearing of 0.01 eV, extrapolated to none. r²SCAN+rVV10 relaxed the slabs at a cutoff of 570 eV with the Γ point. rev-vdW-DF2, RPBE-D3, HSE06-D3 and ωB97M-V are self-consistent single points on those structures, at 510 eV (570 for ωB97M-V). D3 is the dftd3 library's, with zero damping for RPBE and Becke–Johnson damping for HSE06. The free adsorbate is in a box, at Γ, relaxed from a conformer that the learned potential OrbMol chose. The DFT code's cutoffs are the middle of a smooth edge, and its single points have its search for lower electronic states. Its runs with the adsorbate are spin-polarised, with the total moment held.", "slab": "The slab was cut from the bulk crystal, with two sheets of tetrahedra. Its lowest layers are held at the bulk's places, and their cut bonds are capped with H. Its top was annealed with the learned potential PET-MAD-S 1.6, and r²SCAN+rVV10 then chose among several forms. Its cell has 64 O, 32 Si and 16 H, and one adsorbate on one side, which is 0.61 per nm².", "search": "The learned potential PET-MAD with D3 and another learned potential proposed poses from 240 starts and 48 further moves. DFT took a few steps in 14 trials, and went on to relax 4. The search was for the whole molecule, and didn't look for its reactions, whose products may lie much lower. A further search with PET-MAD, from 80 more starts, let the molecule's ligands slip on its metal, and DFT's trials include its best whole poses. Starts were put in contact, so a barrier may lie between the gas and a structure here.", "known_errors": "Against 14 measured energies of small molecules on hydroxylated silica, r²SCAN+rVV10 failed our check. It missed them by 0.51 eV on average (95% of their mean), mostly binding too strongly, and changes between like cases by 0.30 eV (326%). The other methods' errors in the energies were 83% in rev-vdW-DF2, 78% in RPBE-D3, 101% in HSE06-D3 and 93% in ωB97M-V. All but one of those cases set a powder against the best site of a small patch of glass, which has deep hollows and strained Si. They leave out additions across a Si–O bond, by a rule made after the first results. On quartz, the one crystal, r²SCAN+rVV10's error was 5%. None of those adsorbates had Mn. In 76 adsorptions of molecules on silicon and, less often, its oxide and nitride, mostly weak ones, the mean differences from our values corrected to CCSD(T) were 8% (0.05 eV) for r²SCAN+rVV10, 10% for rev-vdW-DF2, 12% for ωB97M-V, 15% for RPBE-D3 and 17% for HSE06-D3. In 70 random cases, two searches that were at least as thorough as this one differed by over 0.05 eV in five (by up to 1.2 eV, or about 50%), and in a sixth only one of them found a minimum with the molecule whole. So a lower structure is missed in a few per cent or more. In 25 cases, 1.3 to 2 times the area moved the energy by 0.02 eV on average (1%), and 0.19 at most. In 27 cases on nine crystalline faces, a slab half as thick again moved it by 0.01 eV on average (1%) and 0.08 at most, but on rutile TiO₂(110) the thickness moved it by up to 0.3 eV (12%).", "notes": ["Relaxed again without the slab, the molecule ended 0.01 eV below its first form in r²SCAN+rVV10, and the energies count from that lower one, which needn't be the lower in the other functionals."], "adsorption_energy_eV": {"r²SCAN+rVV10": -1.02, "rev-vdW-DF2": -0.82, "RPBE-D3": -0.96, "HSE06-D3": -1.15, "ωB97M-V": -1.08}, "agreement": "The 5 functionals agree on the sign. They span 0.33 eV, or 32% of r²SCAN+rVV10's value.", "log10_of_the_desorption_rate_per_s": {"about": "Only an estimate, which takes the binding energy for the barrier. Its prefactor of 1e16 per second is assumed, and could be off by two or three powers of ten. Each 0.1 eV of error in the energy is about another, and r²SCAN+rVV10 mostly binds too strongly, so the true rate is probably higher, and may lie outside the range. A reaction may come first.", "150 °C": {"r²SCAN+rVV10": 4, "range_over_the_functionals": [2, 6]}, "300 °C": {"r²SCAN+rVV10": 7, "range_over_the_functionals": [6, 9]}}, "in_r²SCAN+rVV10": {"geometry": {"about": "A bond here is a distance within 0.4 Å of the sum of two covalent radii, or 0.3 Å with H, and a partial one within about 0.7 Å.", "binding": "Its Mn is near enough to the surface's O for a long or partial bond.", "bonds_to_the_surface": {"adsorbate Mn (which had bonds to 10 C) to surface O (which had bonds to 1 H and 1 Si)": {"ang": [2.62], "bond_index_ICOBI": [0.08]}}, "height_of_its_lowest_C_over_the_outermost_O_ang": 1.2, "its_most_changed_bonds_free_and_adsorbed_ang": {"Mn–C": [[2.422, 2.538], [2.465, 2.543], [2.314, 2.385], [2.296, 2.355]]}, "largest_move_in_the_slab_but_for_H_ang": {"O": 0.46}, "shortest_distance_to_its_periodic_images_ang": 4.97}, "parts_of_the_energy_eV": {"straining_the_slab": 0.17, "straining_the_adsorbate": 0.09, "between_its_periodic_images_without_the_slab": -0.01, "joining_the_two_in_those_shapes": -1.27}, "rVV10's_term_within_the_whole_eV": -0.56, "bader_charges_e": {"net_on_the_adsorbate's_atoms": 0.07, "at_its_closest_bonds_before_and_after": {"adsorbate Mn (which had bonds to 10 C)": [1.23, 1.29], "surface O (which had bonds to 1 H and 1 Si)": [-1.45, -1.47]}}, "dipole_of_the_free_adsorbate_debye": 0.6, "shift_of_the_vacuum_level_on_adsorption_eV": -0.16, "moments_muB": {"free_adsorbate": 5.0, "clean_slab": 0.0, "slab_with_the_adsorbate": 5.0, "of_which_on_the_adsorbate_by_hirshfeld": 4.87}, "other_relaxed_structures": [{"binding": "No atom of it is within bonding distance of the surface, and it has no ordinary hydrogen bond.", "energy_from_the_same_zero_eV": -0.96}], "structure": {"about": "In Å, from the slab's nearest atom, with z along the outward normal.", "cell_ang": [[12.857, 0.0, 0.0], [-2.052, 12.692, 0.0], [0.0, 0.0, 32.0]], "adsorbate": ["Mn -4.21 -1.01 1.63", "C -2.17 0.09 2.48", "C -2.29 -1.18 3.09", "C -2.40 -1.44 4.56", "C -3.35 -2.58 4.92", "C -2.22 -2.15 2.05", "C -2.05 -1.48 0.82", "C -2.03 -0.08 1.08", "H -2.23 1.04 3.00", "H -2.73 -0.52 5.06", "H -1.41 -1.65 4.97", "H -3.40 -2.73 6.00", "H -4.36 -2.38 4.56", "H -3.02 -3.52 4.47", "H -2.23 -3.23 2.18", "H -1.98 -1.95 -0.15", "H -2.02 0.71 0.34", "C -5.63 0.42 3.17", "C -5.37 1.21 2.03", "C -4.70 2.55 2.01", "C -5.58 3.65 1.42", "C -5.86 0.51 0.90", "C -6.45 -0.71 1.36", "C -6.29 -0.76 2.76", "H -5.36 0.68 4.18", "H -4.42 2.82 3.04", "H -3.77 2.50 1.44", "H -6.50 3.76 1.98", "H -5.84 3.42 0.38", "H -5.05 4.61 1.42", "H -5.79 0.84 -0.13", "H -6.93 -1.46 0.74", "H -6.66 -1.55 3.41"], "nearest_atoms_of_the_slab": ["H 0.00 0.00 0.00", "H -8.02 0.57 0.27", "H -8.98 -1.99 -0.54", "O -2.98 3.53 -0.78", "O -3.67 -0.81 -1.79", "O -4.84 -2.59 -0.36", "O -8.64 -2.88 -0.71", "O -7.32 2.33 -1.75", "O 0.48 0.38 -0.75", "H -2.05 3.54 -0.48", "O -1.15 -0.78 -2.56", "H -3.28 6.00 -0.26", "O -2.43 1.47 -2.36", "O -6.26 -1.11 -2.13", "H -5.21 -3.47 -0.27", "H -5.94 6.75 -0.40", "O -8.77 0.58 -0.35", "O -6.19 4.68 -2.32", "O -4.81 2.50 -2.43", "O -2.51 -4.20 -2.19", "Si -6.28 3.11 -2.70", "Si -2.59 -0.09 -2.75", "O -3.63 6.89 -0.41", "Si -8.58 1.30 -1.78", "Si -4.87 -1.89 -1.83", "O 0.07 -4.10 -1.73", "H 0.55 2.90 -0.20", "Si 0.37 -0.36 -2.19"]}}, "orbital_levels_from_the_vacuum_eV": {"about": "A thin slab's edges differ from a thick crystal's, and may be those of either face. An empty level within 1.2 eV of the vacuum is left out.", "r²SCAN+rVV10": {"clean_slab_over_the_whole_zone": {"highest_filled": -8.31, "lowest_empty": -1.59}, "free_adsorbate": {"highest_filled": -3.87, "lowest_empty": -2.05}, "with_the_adsorbate_on_the_mesh": {"highest_filled": -4.1, "lowest_empty": -1.99, "shares_of_those_on_the_adsorbate": [0.97, 0.98]}}, "HSE06": {"clean_slab_over_the_whole_zone": {"highest_filled": -9.17, "lowest_empty": -1.4}, "free_adsorbate": {"highest_filled": -4.54, "lowest_empty": -1.27}, "with_the_adsorbate_on_the_mesh": {"highest_filled": -4.73, "lowest_empty": -1.27, "shares_of_those_on_the_adsorbate": [0.97, 0.78]}}}, "runs_below": "They are those on the slab with its adsorbate, and any that ran out of memory. The references' had like inputs, and are left out with their warnings. The first steps were stopped after six on purpose, which the DFT code can call a failure.", "run_times": ["run in the DFT code that needed more memory, 4 runs: 18 to 809 s each on 8 vCPUs (AMD EPYC).", "relaxations with a learned potential, and not DFT (145 atoms): 40 s on one shared H100.", "search for poses with the learned potential PET-MAD-S 1.6.0 and D3, 2 runs (145 atoms): 1,670 to 1,952 s each on 16 vCPUs (AMD EPYC, Intel Xeon).", "r²SCAN+rVV10 first steps from several poses in the DFT code, 4 runs (145 atoms): 700 to 1,128 s each on 8 vCPUs (AMD EPYC).", "r²SCAN+rVV10 relaxation, 3 runs (145 atoms): 324 to 1,735 s each on 8 vCPUs (AMD EPYC, Intel Xeon).", "r²SCAN+rVV10 relaxation (145 atoms): 833 s on 16 vCPUs (AMD EPYC).", "r²SCAN+rVV10 single point, 2 runs (145 atoms): 252 to 607 s each on 8 vCPUs (AMD EPYC).", "rev-vdW-DF2 and RPBE single points (145 atoms): 172 s on 8 vCPUs (AMD EPYC).", "HSE06 single point (145 atoms): 34 s on one H200.", "ωB97M-V single point (145 atoms): 52 s on one H200."]}